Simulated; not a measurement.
{"formula": "Cs2TlAgBr6", "space_group": "Fm-3m", "property": "relaxed structure and ground state", "method": {"name": "r²SCAN0", "program": "dft", "in_general": "The crystal is relaxed with density functional theory in a plane-wave PAW code, using r²SCAN0, a hybrid of r²SCAN with a quarter of exact exchange, with spin. DFT starts from a learned potential's guess (PET-MAD or PET-OMat) where that lies near the starting structure, and from the starting structure too where the guess goes far. A few collinear magnetic orders are tried wherever a moment survives, and the relaxation keeps the starting symmetry unless such an order lowers it. All this is at 0 K, for perfectly ordered crystals, without zero-point energy, spin–orbit coupling, a Hubbard U or long-range dispersion forces. Here r²SCAN relaxes each crystal first and searches its magnetic orders. r²SCAN0 then relaxes it again on a coarser k-mesh, and its energy is corrected to the usual mesh by the change that r²SCAN shows between the two. In HSE06, where we tested it, that leaves an error of about 2 meV per atom in an insulator, and up to 20 in a metal. Where both functionals give a crystal no moments and a gap of over 0.15 eV, and r²SCAN shows that the coarser mesh displaces its structure, that is corrected in the same way.", "caveats": ["Spin–orbit coupling, which is left out, may narrow this gap. In our tests on 202 insulators with thallium, pooled over methods from PBE and r²SCAN to hybrids and G₀W₀, it took 0.15 eV off the gap in the median, and up to 1.0."]}, "caution": "Some of these results are doubtful; see the notes after them.", "values": {"volume_Å3_per_atom": 34.39, "density_g_per_cm3": 5.11, "formation_energy_eV_per_atom": -1.275, "band_gap_eV": 1.03, "least_direct_gap_eV": 1.03, "magnetic_order": "none"}, "structure": {"cell": {"a": 11.121}, "sites": [["Cs", "8c", 0.25, 0.25, 0.25], ["Tl", "4a", 0, 0, 0], ["Ag", "4b", 0.5, 0.5, 0.5], ["Br", "24e", 0.2465, 0, 0]], "relaxed_in": "r²SCAN0", "starting_structure": "a calculated one from the Materials Project", "before_relaxation": {"space_group": "Fm-3m", "cell": {"a": 11.148}, "sites": [["Cs", "8c", 0.25, 0.25, 0.25], ["Tl", "4a", 0, 0, 0], ["Ag", "4b", 0.5, 0.5, 0.5], ["Br", "24e", 0.2515, 0, 0]]}}, "notes_on_the_results": {"notes": ["Relaxed Cs₂TlAgBr₆: space group Fm-3m, 10 atoms in the primitive cell, 34.39 Å³ per atom, 5.11 g/cm³", "Neighbours: Cs has 12 Br at 3.93 Å [CsBr₁₂ cuboctahedron]. Tl has 6 Br at 2.74 Å [TlBr₆ octahedron]. Ag has 6 Br at 2.82 Å [AgBr₆ octahedron]. Br has 1 Tl at 2.74 Å, 1 Ag at 2.82 Å (Tl–Br–Ag 180°) and 4 Cs at 3.93 Å.", "Formation energy: −1.275 eV per atom, from bcc Cs (space group Im-3m), hcp Tl (space group P6_3/mmc), fcc Ag (space group Fm-3m) and solid Br₂ (space group Cmce).", "Magnetism: no moments. No lower state with moments came from a search in r²SCAN, or from a start with high spins in r²SCAN0.", "r²SCAN had relaxed the crystal to 34.70 Å³ per atom.", "Band gap (r²SCAN0): 1.03 eV, direct, at Γ. Spin–orbit coupling, which is left out, may narrow this gap. In our tests on 202 insulators with thallium, pooled over methods from PBE and r²SCAN to hybrids and G₀W₀, it took 0.15 eV off the gap in the median, and up to 1.0. On this structure r²SCAN has no gap. r²SCAN0 is meant for wide gaps. In our tests, those that it put under 5 eV were 0.8 eV too wide on average."], "on_the_method": {"caveats": ["On this structure r²SCAN has no gap. r²SCAN0 is meant for wide gaps. In our tests, those that it put under 5 eV were 0.8 eV too wide on average."]}}, "run_times": {"this_calculation": ["r²SCAN single point, 7 runs (10 atoms): from 4 s (4×4×4 k-mesh, light settings) to 7 s (7×7×7 k-mesh) on 4 vCPUs (AMD EPYC), summing to 37 s.", "r²SCAN relaxation (10 atoms, 5×5×5 k-mesh, 4 steps): 7 s on 4 vCPUs (AMD EPYC).", "r²SCAN0 single point, 3 runs (10 atoms, 4×4×4 k-mesh): from 23 s to 1.9 min (spin-polarised) on 16 vCPUs, summing to 2.7 min.", "r²SCAN0 single point, 2 runs (10 atoms, 4×4×4 k-mesh): 65 s and 1.7 min (spin-polarised) on 16 vCPUs.", "PBEsol+U single point (10 atoms, 2×2×2 k-mesh, spin-polarised): 5 s on 4 vCPUs (AMD EPYC).", "r²SCAN0 relaxation (10 atoms, 4×4×4 k-mesh, 4 steps): 42 s on 16 vCPUs (AMD EPYC).", "r²SCAN single point with band energies, 2 runs (10 atoms, 5×5×5 k-mesh): 6 s (bands at 21 k-points) and 9 s (bands at 47 k-points) on 4 vCPUs (AMD EPYC).", "r²SCAN single point with band energies (10 atoms, 5×5×5 k-mesh, bands at 97 k-points): 18 s on 16 vCPUs (Intel Xeon).", "r²SCAN0 single point with band energies (10 atoms, 4×4×4 k-mesh, bands at 2 k-points): 23 s on 16 vCPUs (AMD EPYC).", "Together these used 1.9 vCPU-hours."]}}